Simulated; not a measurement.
{"material": "amorphous Hf₆₀Al₂₁Zr₁₁Si₈ oxide", "family": "amorphous high-κ oxides", "design": {"base": "Hf", "second": "Si", "second_percent": 8, "third": "Zr", "third_percent": 11, "fourth": "Al", "fourth_percent": 21, "nitrogen": 0}, "nominal_atomic_percent": {"Al": 7.25, "Hf": 20.73, "O": 65.46, "Si": 2.76, "Zr": 3.8}, "method": "One cell of this glass, which learned potentials quenched from the melt and DFT then relaxed. One cell's values scatter about the glass's. Springs kept the hot anions from pairing. So fast a quench leaves more disorder than a real glass has, and the composition may really crystallise or unmix. VASP then calculated the cells in r²SCAN+rVV10 at one k-point, without spin. A cell counts as relaxed if no force is over 0.15 eV/Å. A learned potential proposes how the ions follow a strain or a field, and directions in which it slides are pinned. That can leave one cell's modulus a fifth too high. The moduli are Voigt's averages, an upper bound. Neighbours are counted within 1.32 times the cation's usual distance to its three nearest anions, and their means are over the cations. The mean bond length averages each kind of bond's median. The formation energy is from the elements' crystals and molecules, whose runs had their own cutoff and k-meshes, with no correction. The electrons' responses are plain r²SCAN's. The spectrum is of independent electrons on a finer mesh, with the empty bands raised by HSE06's shift. Tauc's line is fitted where α is 30,000 to 200,000 per cm, and no gap is given where it ends well below the cells' lowest transitions. The index is at 633 nm, from ε∞ in a finite field, with that spectrum's dispersion.", "check_against_measurements": {"summary": "Against measurements on dense films and bulk glasses of oxides and oxynitrides, this method's mean error, and its root-mean-square error in a change, were: density 1% low and 5% (45 cases); Young's modulus 18% low and 21% (29 cases); index 1% high and 3% (34 cases); dielectric constant κ 3% low and 37% (76 cases); Tauc gap 13% low and 23% (31 cases, and 1 with no value). Over amorphous materials of all sorts, they were 1% high and 2% for 50 bond lengths, and 1% high and 13% for 53 coordination numbers. No formation energy or thermal conductivity was compared.", "properties": {"density": {"bar": "met", "least_change_taken_as_resolved": "12%"}, "Young's modulus": {"bar": "missed, with an error in a change of 21% (23% among films), against a bar of 11% and 64% for predicting no change", "least_change_taken_as_resolved": "26%"}, "refractive index": {"bar": "missed, with an error in a change of 4.1% among films, against a bar of 3.5% and 19% for predicting no change", "least_change_taken_as_resolved": "7%"}, "dielectric constant κ": {"bar": "missed, with an error in a change of 37% (45% among films), against a bar of 15% and 90% for predicting no change", "least_change_taken_as_resolved": "57%"}, "Tauc gap": {"bar": "missed, with an error in a change of 23%, against a bar of 9% and 39% for predicting no change", "least_change_taken_as_resolved": "26%"}, "mean bond length": {"bar": "missed, with an error in a change of 2.7% among films, against a bar of 2% and 22% for predicting no change", "least_change_taken_as_resolved": "4%"}, "mean coordination number": {"bar": "missed, with an error in a change of 13% (15% among films), against a bar of 10% and 69% for predicting no change", "least_change_taken_as_resolved": "17%"}}}, "atoms_in_the_cell": {"Al": 8, "Hf": 21, "O": 66, "Si": 2, "Zr": 4}, "density_g_per_cm3": 7.505, "youngs_modulus_gpa": 146.887, "mean_coordination": 5.886, "mean_bond_length_angstrom": 2.045, "formation_energy_ev_per_atom": -3.556, "bulk_modulus_gpa": 126.226, "shear_modulus_gpa": 56.233, "failures": [], "structure_from_the_learned_potential": {"cubic_cell_side_angstrom": 10.669, "positions_angstrom": {"Al": [[7.903, 7.343, 10.441], [6.069, 4.441, 5.519], [7.386, 9.39, 3.721], [6.646, 0.617, 1.105], [8.016, 8.668, 7.395], [6.931, 1.056, 8.919], [2.088, 6.798, 1.422], [9.802, 2.117, 8.197]], "Hf": [[9.872, 5.165, 1.692], [2.38, 0.318, 8.123], [8.54, 6.51, 4.824], [5.323, 8.92, 9.144], [1.101, 5.754, 4.447], [4.622, 6.098, 10.426], [9.413, 10.147, 10.084], [1.513, 1.945, 3.932], [2.398, 9.239, 5.244], [3.152, 1.818, 0.964], [1.985, 9.587, 0.185], [6.59, 5.767, 2.655], [5.651, 0.175, 5.989], [10.184, 8.603, 2.204], [4.808, 3.108, 8.606], [8.984, 5.129, 7.708], [0.461, 8.006, 7.552], [3.532, 6.008, 7.191], [10.069, 1.999, 1.083], [7.354, 4.18, 10.351], [4.566, 8.999, 2.11]], "O": [[5.926, 8.893, 4.809], [8.372, 0.721, 0.856], [0.103, 10.34, 1.031], [8.54, 0.577, 8.499], [5.633, 4.814, 9.28], [6.191, 10.563, 10.136], [1.05, 0.019, 4.537], [10.322, 6.405, 8.568], [5.003, 7.13, 3.054], [0.774, 1.465, 7.55], [8.237, 4.915, 3.55], [2.336, 5.056, 5.86], [2.305, 6.111, 2.997], [7.75, 4.323, 6.035], [1.51, 8.496, 1.906], [3.642, 10.521, 1.197], [8.472, 3.434, 8.728], [0.205, 4.002, 0.283], [8.164, 7.021, 6.743], [8.021, 6.036, 1.141], [6.2, 6.183, 4.99], [6.374, 9.386, 7.471], [5.41, 1.475, 4.534], [0.387, 6.524, 0.725], [4.888, 4.35, 6.774], [9.522, 9.247, 6.643], [8.259, 8.579, 9.12], [5.654, 1.878, 1.878], [6.396, 9.925, 2.285], [1.113, 7.612, 5.517], [2.098, 0.807, 10.122], [10.003, 5.38, 5.705], [9.809, 1.745, 3.646], [5.915, 1.475, 7.542], [0.111, 4.274, 3.209], [8.605, 3.479, 1.192], [2.784, 2.102, 5.385], [3.473, 2.511, 2.935], [6.083, 7.704, 0.028], [2.818, 4.457, 8.399], [0.617, 3.198, 5.258], [3.791, 10.23, 6.428], [2.721, 5.611, 0.163], [9.205, 1.974, 6.287], [3.453, 9.534, 9.213], [2.046, 6.925, 8.176], [3.357, 1.973, 7.838], [3.53, 7.871, 0.699], [5.686, 4.991, 1.104], [3.894, 7.407, 5.628], [10.233, 1.536, 9.892], [7.582, 10.61, 5.106], [5.711, 3.925, 3.798], [4.693, 7.079, 8.561], [0.131, 3.924, 8.022], [3.582, 9.412, 3.675], [7.607, 7.594, 3.359], [6.408, 2.43, 9.888], [0.514, 9.202, 9.362], [1.473, 9.62, 7.0], [3.848, 3.015, 10.348], [7.969, 5.874, 9.347], [1.312, 1.97, 1.841], [10.136, 6.847, 3.379], [8.878, 8.528, 0.746], [9.206, 9.638, 3.576]], "Si": [[5.073, 2.444, 3.306], [5.184, 7.467, 4.673]], "Zr": [[1.097, 5.2, 9.539], [9.611, 0.22, 5.288], [1.921, 3.161, 6.861], [9.354, 3.408, 4.769]]}}, "structure_relaxed_by_dft": {"cubic_cell_side_angstrom": 10.638, "positions_angstrom": {"Al": [[7.868, 7.325, 10.43], [6.048, 4.435, 5.495], [7.381, 9.376, 3.711], [6.624, 0.635, 1.095], [7.975, 8.646, 7.38], [6.899, 1.036, 8.888], [2.081, 6.78, 1.433], [9.759, 2.1, 8.165]], "Hf": [[9.828, 5.163, 1.704], [2.363, 0.309, 8.09], [8.517, 6.508, 4.812], [5.303, 8.88, 9.121], [1.097, 5.703, 4.44], [4.59, 6.053, 10.405], [9.382, 10.113, 10.053], [1.501, 1.963, 3.901], [2.392, 9.202, 5.201], [3.164, 1.819, 0.959], [1.982, 9.564, 0.188], [6.569, 5.747, 2.647], [5.633, 0.175, 5.956], [10.174, 8.57, 2.194], [4.803, 3.096, 8.571], [8.944, 5.108, 7.687], [0.456, 7.978, 7.521], [3.527, 5.996, 7.176], [10.046, 2.0, 1.078], [7.327, 4.163, 10.325], [4.586, 8.962, 2.068]], "O": [[5.946, 8.863, 4.822], [8.348, 0.725, 0.85], [0.105, 10.306, 1.037], [8.505, 0.556, 8.462], [5.634, 4.798, 9.238], [6.155, 10.524, 10.118], [1.055, 0.012, 4.498], [10.286, 6.387, 8.54], [4.996, 7.111, 3.031], [0.748, 1.435, 7.505], [8.231, 4.912, 3.53], [2.332, 5.034, 5.856], [2.312, 6.089, 3.003], [7.721, 4.321, 6.011], [1.534, 8.478, 1.93], [3.624, 10.484, 1.212], [8.434, 3.41, 8.69], [0.181, 4.002, 0.282], [8.124, 6.998, 6.737], [7.993, 6.029, 1.141], [6.189, 6.169, 4.964], [6.343, 9.372, 7.452], [5.413, 1.507, 4.522], [0.369, 6.543, 0.755], [4.866, 4.341, 6.746], [9.484, 9.212, 6.632], [8.199, 8.556, 9.106], [5.605, 1.883, 1.859], [6.391, 9.918, 2.282], [1.102, 7.572, 5.494], [2.11, 0.818, 10.093], [9.966, 5.362, 5.689], [9.786, 1.732, 3.62], [5.89, 1.469, 7.514], [0.123, 4.233, 3.19], [8.57, 3.473, 1.202], [2.768, 2.073, 5.372], [3.447, 2.544, 2.937], [6.043, 7.678, 0.062], [2.824, 4.45, 8.381], [0.613, 3.206, 5.243], [3.773, 10.205, 6.392], [2.687, 5.58, 0.186], [9.173, 1.978, 6.267], [3.438, 9.503, 9.185], [2.039, 6.904, 8.166], [3.332, 1.971, 7.83], [3.511, 7.835, 0.672], [5.67, 4.959, 1.095], [3.883, 7.382, 5.613], [10.204, 1.514, 9.853], [7.575, 10.603, 5.087], [5.692, 3.938, 3.77], [4.681, 7.046, 8.552], [0.13, 3.905, 8.003], [3.642, 9.357, 3.674], [7.597, 7.582, 3.339], [6.398, 2.403, 9.875], [0.517, 9.186, 9.324], [1.471, 9.575, 6.957], [3.847, 3.03, 10.318], [7.953, 5.857, 9.336], [1.321, 1.957, 1.82], [10.12, 6.814, 3.374], [8.848, 8.508, 0.75], [9.204, 9.59, 3.591]], "Si": [[5.048, 2.464, 3.294], [5.17, 7.456, 4.651]], "Zr": [[1.094, 5.186, 9.502], [9.609, 0.208, 5.281], [1.914, 3.15, 6.84], [9.312, 3.387, 4.746]]}}, "run_times": ["melt and quench on the learned potential PET-MAD-S 1.6 (with VASP's single points, to correct its pressure), 6 runs (96 to 104 atoms): 3,446 to 7,053 s each on 4 vCPUs (AMD EPYC, Intel Xeon).", "r²SCAN+rVV10 relaxation in VASP, 6 runs (96 to 104 atoms): 169 to 695 s each on 16 vCPUs (AMD EPYC, Intel Xeon).", "r²SCAN response to a field in VASP, 4 runs (99 to 104 atoms): 874 to 2,606 s each on 16 vCPUs (AMD EPYC, Intel Xeon).", "r²SCAN+rVV10 force constants in VASP, 4 runs (99 to 104 atoms): 336 to 1,001 s each on 16 vCPUs (AMD EPYC).", "r²SCAN+rVV10 elastic constants in VASP, 6 runs (96 to 104 atoms): 521 to 1,987 s each on 16 vCPUs (AMD EPYC, Intel Xeon).", "HSE06 levels in VASP, 4 runs (99 to 104 atoms): 84 to 250 s each on 16 vCPUs (AMD EPYC, Intel Xeon).", "r²SCAN optical spectrum in VASP, 4 runs (99 to 104 atoms): 294 to 745 s each on 16 vCPUs (AMD EPYC)."]}